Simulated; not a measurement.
{"formula": "Hf3Si2", "space_group": "P4/mbm", "property": "dilute substitutional solute", "of": {"solute": "Ga"}, "method": {"name": "r²SCAN supercell, relaxed in a fixed cell and corrected for its strain", "program": "dft", "known_error": "In pure non-magnetic metals, plain r²SCAN missed 22 measured heats of solution by 0.13 eV on average and up to 0.5, 32 changes of volume by 0.6 Å³ and up to 3.8, with transition metals' the worst, and 18 bindings with a vacancy by 0.07 eV and up to 0.2, and all three heats at saturation were 0.3 to 0.7 eV too high; no compound was checked."}, "notes": ["One atom of Ga took the place of one of Si or Hf in a supercell of 60 atoms that repeats every 9.9 Å, and the atoms were relaxed in the fixed cell. Each of three unlike sites was calculated.", "An element's sites are numbered in the order in which the structure lists them.", "The values leave out spin–orbit coupling."], "values": {"replaces": "Si", "heat_of_solution_from_its_element_eV": -0.55, "chemical_potential_of_the_replaced_atom_for_that_heat_from_its_element_eV": -1.33, "heat_of_solution_at_saturation_eV": 0.14, "change_of_volume_Å3_per_solute_atom": 2.6}, "structure": {"cell": {"a": 7.001, "c": 3.658}, "sites": [["Hf", "2a", 0, 0, 0], ["Hf", "4h", 0.1732, 0.6732, 0.5], ["Si", "4g", 0.3764, 0.8764, 0]], "relaxed_in": "r²SCAN", "starting_structure": "a calculated one from the Materials Project"}, "ground_state": {"method": "r²SCAN", "program": "dft", "energy_above_hull_meV_per_atom": 0, "magnetic_order": "none"}, "notes_on_the_results": {"notes": ["Its heat of solution on Si is −0.55 eV, counted from α-Ga (space group Cmce), so dissolving it gives off heat. That is for the growth of the host that favours the solute most, with a chemical potential, counted from the element at 0 K, of −1.33 eV for Si, in equilibrium with solid Hf₂Si from the Materials Project. The heat would be 0.69 eV on Hf1 and 2.07 eV on Hf2, in the growth that favours each. So those differences needn't be site preferences. The Ga prefers the site of Si to that of Hf1 by 1.50 eV where the host is grown poorest in Si, and the site of Si to that of Hf1 by 0.83 eV where it is poorest in Hf. At saturation the heat on Si is 0.14 eV, with chemical potentials, counted from the elements at 0 K, of −0.69 eV for Ga and −1.33 eV for Si, in equilibrium with solid Hf₂Si from the Materials Project and solid HfGa (structure by analogy). That heat depends on how stable solid HfGa really is, for which only a predicted structure was used. The higher the heat at saturation, the less dissolves.", "With the Ga on Si, relaxing moves the nearest atoms: 1 Si by 0.01 Å outwards; 8 Hf by 0.03 Å outwards. The Ga stays on the site, and as nearest neighbours has 1 Si at 2.48 Å and 8 Hf at 2.73 to 2.83 Å. By the cell's stress and the host's bulk modulus, each atom of Ga would swell the crystal by 2.6 Å³, or 14% of a mean atom's volume. This state has no moments, and no run started with one on the solute.", "On Hf1 the Ga would change the volume by −5.3 Å³, and has 4 Si at 2.83 Å and 8 Hf at 3.15 Å. On Hf2 it would change the volume by −0.2 Å³, and has 6 Si at 2.55 to 3.05 Å and 4 Hf at 3.04 Å.", "No site between the atoms was calculated. Each cell was relaxed again after the Ga had been pushed 0.3 Å off its place, so that no symmetry could hold it. That gained no more than 0.02 eV. A lower form may still have been missed. Zero-point motion and the entropy of vibrations are left out."]}, "run_times": {"this_property": ["Choice of a supercell: 2 s on 16 vCPUs (AMD EPYC).", "r²SCAN single point (10 atoms, 768 k-points): 33 s on 4 vCPUs (AMD EPYC).", "r²SCAN single point, 2 runs (10 atoms, 768 k-points): 25 to 26 s each on 4 vCPUs (AMD EPYC).", "r²SCAN single point, 3 runs (60 atoms, 128 k-points): 87 s to 3.0 min each on 16 vCPUs (AMD EPYC), summing to 7.3 min.", "r²SCAN relaxation in a fixed cell, 9 runs (60 atoms, 3×3×3 k-mesh): from 35 s (5 steps) to 3.1 min (6 steps) on 16 vCPUs, summing to 15 min.", "Together these used 6.0 vCPU-hours.", "Its runs, timed or not, include those on the perfect crystal, but not any shared ones behind its elements' energies and its competing phases."]}}